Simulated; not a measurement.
{"formula": "Tl2Hg3Se4", "space_group": "C2/c", "property": "relaxed structure and ground state", "method": {"name": "r²SCAN+rVV10", "program": "dft", "spin_orbit_shift_from": {"band gap": "r²SCAN+rVV10+SOC", "formation energy": "r²SCAN+rVV10+SOC"}, "in_general": "The crystal is relaxed with density functional theory in a plane-wave PAW code, using r²SCAN+rVV10, with spin. That is r²SCAN, a meta-GGA functional, with the nonlocal rVV10 term for dispersion forces. DFT starts from a learned potential's guess (PET-MAD or PET-OMat) where that lies near the starting structure, and from the starting structure too where the guess goes far. A few collinear magnetic orders are tried wherever a moment survives, and the relaxation keeps the starting symmetry unless such an order lowers it. All this is at 0 K, for perfectly ordered crystals, without zero-point energy, spin–orbit coupling or a Hubbard U."}, "values": {"volume_Å3_per_atom": 27.72, "density_g_per_cm3": 8.83, "formation_energy_eV_per_atom": -0.333, "cohesive_energy_eV_per_atom": 2.3, "band_gap_eV": 1.35, "least_direct_gap_eV": 1.42, "formation_energy_with_spin_orbit_eV_per_atom": -0.312, "band_gap_with_spin_orbit_eV": 1.33, "magnetic_order": "none"}, "structure": {"cell": {"a": 12.01, "b": 6.972, "c": 13.282, "beta": 116.2}, "sites": [["Tl", "8f", 0.1661, 0.0861, 0.0472], ["Hg", "4e", 0, 0.1349, 0.25], ["Hg", "8f", 0.0572, 0.3802, 0.6528], ["Se", "8f", 0.0987, 0.3597, 0.4325], ["Se", "8f", 0.1839, 0.1026, 0.7624]], "relaxed_in": "r²SCAN+rVV10", "starting_structure": "a measured one from the Crystallography Open Database", "before_relaxation": {"space_group": "C2/c", "cell": {"a": 11.977, "b": 6.926, "c": 13.203, "beta": 116.36}, "sites": [["Tl", "8f", 0.1648, 0.0865, 0.0456], ["Hg", "4e", 0, 0.1338, 0.25], ["Hg", "8f", 0.0625, 0.3835, 0.6529], ["Se", "8f", 0.0972, 0.3621, 0.4309], ["Se", "8f", 0.1828, 0.1018, 0.7631]]}}, "measured": ["Measured at an unlisted temperature: a = 11.977 Å, b = 6.926 Å, c = 13.203 Å and β = 116.36° (Johnsen et al., Chemistry of Materials, 2011; COD 4000818). The relaxed volume is 1.7% larger. In the measured cell, the relaxed fractional coordinates put every atom within 0.07 Å of its measured place."], "notes_on_the_results": {"notes": ["Relaxed Tl₂Hg₃Se₄: space group C2/c, 18 atoms in the primitive cell, 27.72 Å³ per atom, 8.83 g/cm³", "Neighbours: Tl has 4 Se at 3.07 to 3.40 Å, 1 Hg at 3.49 Å and 1 Tl at 3.62 Å [TlSe₄, all to one side, with angles of 67 to 156°; 2 more Se at 3.82 to 3.88 Å]. Hg1 has 4 Se (2 at 2.68 and 2 at 2.71 Å) [HgSe₄ tetrahedron, angles 105 to 116°]. Hg2 has 4 Se (2 at 2.49, 1 at 3.18 and 1 at 3.20 Å, the nearest two 167° apart), 1 Hg at 3.42 Å and 1 Tl at 3.49 Å [HgSe₄, with angles of 80 to 167°]. Se1 has 3 Hg (1 at 2.49, 1 at 2.68 and 1 at 3.18 Å, the nearest two 94° apart) and 2 Tl at 3.14 and 3.40 Å. Se2 has 3 Hg (1 at 2.49, 1 at 2.71 and 1 at 3.20 Å, the nearest two 100° apart) and 2 Tl at 3.07 and 3.21 Å.", "Formation energy: −0.333 eV per atom, from hcp Tl (space group P6_3/mmc), solid Hg (space group R-3m) and trigonal Se (space group P3_121).", "Magnetism: no moments survive from a start with parallel spins.", "Band gap (r²SCAN+rVV10): 1.35 eV, indirect, from a point near k = (0.87, 0.32, −0.32) to Γ. The least direct gap is 1.42 eV, at Γ. Here k is in the reciprocal axes of the conventional cell.", "Band gap in r²SCAN+rVV10, with spin–orbit coupling: 1.33 eV, against 1.35 eV without it. With it the least direct gap is 1.39 eV.", "In r²SCAN+rVV10 the coupling raises the formation energy by 0.021 eV per atom, to −0.312."]}, "run_times": {"this_calculation": ["r²SCAN+rVV10 single point (18 atoms, 25 k-points, spin-polarised): 14 s on 16 vCPUs (Intel Xeon).", "r²SCAN+rVV10 single point (18 atoms, 15 k-points): 10 s on 4 vCPUs (AMD EPYC).", "r²SCAN+rVV10 relaxation, 2 runs (18 atoms): 28 s (25 k-points, 10 steps) and 38 s (81 k-points, 2 steps) on 16 vCPUs.", "r²SCAN+rVV10 single point with band energies, 3 runs (18 atoms, 24 k-points): from 5 s (bands at 15 k-points) to 17 s (bands at 55 k-points) on 16 vCPUs (AMD EPYC), summing to 36 s.", "r²SCAN+rVV10+SOC single point with band energies (18 atoms, 15 k-points, bands at 10 k-points): 17 s on 16 vCPUs (AMD EPYC).", "Together these used 36 vCPU-minutes."]}}